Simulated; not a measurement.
{"title": "A matched pair for the selective deposition of HfO₂: Hf(MeCp)₂Me₂, with no inhibitor, on oxidised Mo and on SiO₂", "precursor": "Hf(MeCp)₂Me₂ [dimethylbis(methylcyclopentadienyl)hafnium]", "series": ["Selective deposition: Hf(MeCp)₂Me₂ [dimethylbis(methylcyclopentadienyl)hafnium], with no inhibitor, on two surfaces. The first is each member in turn, and the second is amorphous SiO₂ with 4.1 OH per nm²", "Selective deposition: each precursor, with no inhibitor, on two surfaces. The first is amorphous MoO₃ with 4.1 OH per nm² (a model of molybdenum's native oxide), and the second is amorphous SiO₂ with 4.1 OH per nm²"], "method": "Plane-wave PAW DFT, on periodic slabs. Learned potentials quenched any glass and proposed the poses and paths, and r²SCAN+rVV10 refined the lowest, so it gives the structures, bond lengths and charges. The other functionals' energies are single points on those structures, with hybrids only where the slab has a gap. A lower pose or path may exist, and only a few sorts of first reaction were searched.", "known_errors": "Such calculations failed our test of whether they predict a measured selectivity. A kinetic rule, which we fixed beforehand, turned their energies into a call of growth on one surface, on the other, or with no selectivity. It was right for 22 of 50 published cases (44%), where always saying “no selectivity” is right for 25. Of the 25 selective cases it got 6 and had 3 backwards, and it called 9 of the other 25 selective. Where all the functionals agreed it was right for 19 of 38. On 24 further cases it got 11, as does that same guess. This tests the slabs, the energies and that rule together, and says nothing of any one energy's accuracy. The simpler comparisons of rates that are given here weren't tested themselves, and neither they nor the methods' agreement should be read as a forecast of whether or where a film grows. Each surface is one small, ideal patch, which is taken to stay as it is. A rate is that of the most reactive site that was found, however scarce, so a face with few such sites can seem as reactive as one with many. Steps, grain boundaries, dirt, later reactions, the precursor's decomposition in the gas and the growth of nuclei are left out, so a ratio of first steps' rates isn't a film's selectivity. This method's transition states missed our check against measurements: r²SCAN+rVV10 put 18 of 19, mostly of small molecules on silicon and metals, lower against the gas than experiments do, and was off by 0.38 eV on average (76% of their mean size, or 3.7 decades in a rate at 250 °C), and rev-vdW-DF2 by 0.30 eV (59%). A second check judged r²SCAN+rVV10's mean errors by pass marks that we fixed beforehand. Its measurements are mostly of small molecules, and its desorptions mostly of weakly bound ones, near 200 K. The 55 free-energy barriers to desorption from metals were 22% off, mostly too high, which passes, but is no better than guessing one value for all (rev-vdW-DF2 was 30% off, mostly too low, and misses). Without Au and Ag r²SCAN+rVV10's error is 32%, which would miss. The 31 on bare oxides and graphite were 18% off, which passes (rev-vdW-DF2 was 29% off, and misses). The 20 prefactors of desorption were 1.5 decades off, mostly too high, which only just passes, but is no better than guessing one value for all. The 16 free-energy barriers to a first reaction on metals were 26% off, mostly too low, which misses (rev-vdW-DF2 was 26% off, mostly too low, and misses). The 14 free-energy barriers to a layer's decomposition on metals were 51% off, mostly too high, which misses, and is no better than guessing one value for all (rev-vdW-DF2 was 50% off, and misses). The worst was four times too high, in a perfect layer that left its fragments no free site, and 3 more layers gave no value. The 10 chances that a precursor reacts at a collision were 4.2 decades off, too high in 8, which misses, and is no better than guessing one value for all (rev-vdW-DF2 was 4.0 decades off, too high in 8, and misses). About half of those references are our estimates from the dose that saturates a face, whereas the calculation is for its best site. The 12 chances that H₂ or CH₄ reacts at a collision with a metal were 1.6 decades off, too high in 12, which passes (rev-vdW-DF2 was 1.0 decades off, too high in 10, and passes). The 43 full layers' densities were 27% off, which misses. On metals the outcome was right for 42 of 43 molecules that react on heating, and 18 of 27 that leave whole, which misses. Another 5 of its slowest cases hadn't ended. No rate was checked for a precursor of Mo, Ru or Hf, on a native oxide, or for any precursor on a layer. The SiO₂ slab isn't in its lowest form. The values here count from the slab as it was prepared, unless they say otherwise.", "definitions": "Energies are electronic ones, in eV, with no zero-point term. A binding energy, a top and a reaction energy count from the surface and the molecule apart, and are negative where they lie lower. A reaction's top is its highest saddle, or what stands in for one, and its products may lie higher still. Its barrier is that top above the whole molecule's bound state, as it's given. No barrier was searched between that state and the gas or a path's start, so the desorption barrier is taken as the binding's size. A reaction's values are those of the site where its path was followed, and its product may lie lower at another. A table of the fastest reaction's rates takes each method's own fastest at each temperature. A star marks what is bound to the surface, and ·H a molecule or ligand that has taken up a hydrogen.", "rates": {"about": "Rates are by transition-state theory, from each named method's energies on r²SCAN+rVV10's structures, with a value for each temperature. The spread is the range of the methods' logarithms. rev-vdW-DF2 and optB88-vdW are close kin, so their agreement shows little. Gases are ideal, with their translation, rigid rotation, symmetry number and spin. Calculated vibrations are r²SCAN+rVV10's harmonic ones, of the whole molecule and of the surface's light atoms that it engages. A small imaginary one counts as real, and any under 50 cm⁻¹ is raised to that. Estimated vibrations come from a rule of ours, which turns a gas's rigid motions into soft vibrations and is fitted to calculated ones, so their prefactors are only typical ones. On 919 calculated states, most of them outside that fit, it misses the free energy's thermal part by 12% on average (about 13-fold in a rate at 280 °C), and by far more with bulky ligands, so it's shifted to match a like calculated state where there is one. Every site is taken to cover 0.2 nm², to match the calculated one, to ignore its neighbours and to trap each molecule that strikes it while it's empty. Desorption follows from that by detailed balance. “At once” marks a constant over kT/h, about 10¹³ s⁻¹, where this theory fails and no spread is given. A reaction's rate is how fast an unreacted site is converted for good, if that were its only reaction. A product can fall back until its by-product leaves, or until a further step uses it up, which is assumed to take a second. Only the time that a site spends unreacted is counted, so a rate can exceed that step's. The rate includes the wait for a molecule, so it can't exceed the collisions, and methods that all reach that limit may still differ on the barrier. Tunnelling, other conformers and a weakly bound molecule's free gliding are left out, so the spread isn't the whole error. These are single steps on an ideal face, and not rates of growth.", "celsius": [150, 250, 350], "pressures_Pa": {"precursor": 10}}, "surfaces": {"oxidised Mo": {"is": "amorphous MoO₃ with 4.1 OH per nm² (a model of molybdenum's native oxide)", "note": "This is one patch of 1.5 nm² of one glass, whose sites differ from each other and from other patches'. It has a hollow about 5 Å deep. All of its Mo is Mo(VI), where a real native oxide has lower oxides and the metal beneath it, which can take or give electrons.", "slab's_band_edges_from_the_vacuum_eV": {"r²SCAN+rVV10": {"highest_filled": -8.36, "lowest_empty": -6.07}, "HSE06-D3(BJ)": {"highest_filled": -9.15, "lowest_empty": -5.84}}}, "SiO₂": {"is": "amorphous SiO₂ with 4.1 OH per nm²", "note": "This is one patch of 1.5 nm² of one glass, whose sites differ from each other and from other patches'. It has strained small rings, and hollows about 5 Å deep.", "slab's_band_edges_from_the_vacuum_eV": {"r²SCAN+rVV10": {"highest_filled": -8.15, "lowest_empty": -1.93}, "HSE06-D3(BJ)": {"highest_filled": -9.09, "lowest_empty": -1.75}}}}, "comparison": {"about": "These are calculated steps on ideal slabs, and no forecast of whether or where a film grows, even where the methods agree. A rule that we built on such steps called 22 of 50 published cases of selective deposition rightly (44%), where always saying “no selectivity” gets 25. What follows comes from the same states as the rates above. The precursor's uptake is how often an empty site gains it for at least a second. Where the bound molecule stays that long, every collision is assumed to count, less any that a calculated saddle before that state turns back. Otherwise it's the collisions times the chance of its likeliest reaction that leaves its central atom there. It has a range where a product can fall back or carry that atom off, or where the whole molecule, if it ignored its neighbours, would fill most sites but leaves within a second, as the further step that uses that state up takes a second or no time. Where r²SCAN+rVV10 has a by-product leave within that second, its calculated exit is the further step, and gives no range.", "log10_of_the_precursor's_uptake_on_oxidised Mo_over_that_on_SiO₂": {"r²SCAN+rVV10": [0.3, 0.5, 0.5], "rev-vdW-DF2": [0.0, 0.1, 0.2], "optB88-vdW": [0.0, -0.1, -0.1], "HSE06-D3(BJ)": [-1.1, -1.0, -0.8], "spread": [1.4, 1.5, 1.3]}, "at_250_C": "By r²SCAN+rVV10, on oxidised Mo the precursor is taken up by reacting (O–H* + Hf(MeCp)₂Me₂ → O–Hf(MeCp)₂Me* + CH₄), at very roughly 10^3 s⁻¹. On oxidised Mo the top is no saddle, so the rate is rough. On SiO₂ the precursor is taken up by reacting (O–H* + Hf(MeCp)₂Me₂ → O–Hf(MeCp)₂Me* + CH₄), at about 10^2 s⁻¹. Its calculated uptake is within tenfold on the two by r²SCAN+rVV10, rev-vdW-DF2 and optB88-vdW, but at least tenfold faster on SiO₂ by HSE06-D3(BJ). It's over 1 s⁻¹ on both by all 4 methods."}, "run_times": {"about": "Measured hours of all the calculations that this pair draws on, most of which other records share. A card is a GPU.", "programs": ["dft", "dft", "PET-MAD-S 1.6.0", "dft-python", "simple-dftd3 1.7"], "r²SCAN+rVV10": {"core_hours": 989.49, "card_hours": 0.21}, "rev-vdW-DF2": {"core_hours": 19.69}, "optB88-vdW": {"core_hours": 20.81}, "HSE06-D3(BJ)": {"core_hours": 57.01, "card_hours": 0.06}, "ωB97M-V": {"core_hours": 59.01, "card_hours": 0.12}, "searches, and other runs": {"core_hours": 389.43, "card_hours": 0.22}}}